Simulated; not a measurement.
{"material": "amorphous Zr₇₅Al₁₅Ta₁₀ oxide", "nominal_atomic_percent": {"Al": 5.04, "O": 66.39, "Ta": 3.36, "Zr": 25.21}, "how_its_cells_were_made": "The learned potential PET-MAD-S 1.6 cooled 6 melts of about 99 atoms (starting temperature 3500 to 4200 K) at 76 to 93 K/ps, with its pressure corrected to DFT's, to 45% of their starting temperature, and then to 300 K in a few ps. VASP, in r²SCAN+rVV10 without spin, then relaxed each glass's atoms and volume at 0 K. Springs kept the hot anions from pairing. So fast a quench leaves more disorder than a real glass has, and the composition may really crystallise or unmix.", "cell": "Number 3 of 6. One cell's values scatter about the glass's.", "atoms_in_the_cell": {"Al": 5, "O": 65, "Ta": 3, "Zr": 25}, "structure": {"method": "A learned potential's quench, last relaxed in r²SCAN+rVV10 by our DFT code.", "cubic_cell_side_angstrom": 10.752, "positions_angstrom": {"Al": [[7.22, 9.65, 2.57], [1.9, 10.54, 10.69], [3.72, 8.87, 6.34], [9.68, 5.8, 5.59], [7.45, 10.23, 10.36]], "O": [[6.13, 4.82, 6.97], [4.31, 7.11, 7.1], [4.01, 5.72, 1.79], [9.27, 0.98, 1.17], [6.56, 6.2, 1.49], [0.3, 7.91, 7.79], [0.46, 3.98, 2.82], [0.24, 8.38, 2.53], [5.56, 8.98, 1.92], [8.61, 5.83, 4.22], [1.61, 10.16, 8.91], [4.68, 0.81, 1.07], [6.25, 9.03, 9.79], [8.96, 8.45, 5.58], [8.73, 3.99, 1.48], [7.05, 8.22, 3.78], [0.23, 10.01, 0.19], [5.82, 5.52, 4.1], [7.39, 10.71, 6.49], [1.89, 2.32, 7.9], [6.56, 6.24, 9.49], [4.14, 9.35, 8.09], [9.8, 1.88, 6.01], [8.98, 2.77, 8.87], [4.15, 6.76, 10.06], [8.92, 9.76, 3.24], [4.76, 1.51, 8.28], [0.05, 3.2, 10.74], [1.17, 4.77, 8.39], [10.32, 10.44, 7.25], [6.92, 1.15, 10.52], [1.96, 4.68, 0.66], [3.18, 2.47, 2.9], [3.97, 3.72, 10.19], [2.93, 10.72, 6.07], [10.73, 4.41, 5.57], [4.01, 0.02, 3.5], [2.02, 10.75, 1.85], [7.31, 2.71, 7.18], [3.75, 4.06, 6.88], [3.91, 7.18, 4.46], [6.55, 3.65, 9.95], [7.95, 9.13, 0.94], [3.08, 9.19, 0.13], [2.71, 1.35, 10.17], [6.68, 0.5, 2.96], [9.1, 5.67, 7.27], [8.7, 10.64, 9.19], [3.21, 8.15, 2.36], [5.88, 3.46, 1.87], [9.06, 5.37, 9.98], [6.73, 8.0, 7.37], [9.18, 7.9, 9.49], [1.62, 2.39, 5.17], [5.21, 2.49, 4.89], [9.2, 6.59, 1.67], [0.73, 6.7, 10.55], [1.08, 9.78, 4.33], [2.13, 8.18, 5.93], [1.49, 6.25, 2.44], [8.17, 3.1, 3.98], [0.26, 1.27, 3.33], [2.69, 4.97, 4.78], [0.05, 7.05, 4.86], [5.23, 9.2, 5.48]], "Ta": [[5.24, 7.86, 8.71], [7.04, 9.02, 5.85], [3.91, 9.96, 1.76]], "Zr": [[5.4, 2.81, 6.76], [7.99, 7.12, 0.1], [2.47, 4.33, 2.83], [5.08, 2.01, 10.23], [2.18, 0.81, 4.09], [8.69, 2.47, 0.14], [5.2, 7.16, 2.95], [2.89, 0.55, 7.96], [9.3, 7.73, 3.44], [7.69, 4.47, 8.32], [0.18, 9.0, 6.06], [10.51, 6.24, 8.78], [10.37, 9.48, 9.09], [10.61, 5.02, 1.15], [10.52, 10.43, 2.18], [7.42, 4.58, 3.0], [1.85, 3.3, 9.84], [2.52, 6.95, 0.71], [8.74, 1.21, 7.46], [5.3, 1.82, 3.01], [1.85, 7.69, 3.9], [1.75, 3.85, 6.47], [4.54, 5.64, 5.74], [5.33, 5.12, 0.15], [10.14, 2.79, 4.33]]}}, "density": {"method": "The volume that VASP's r²SCAN+rVV10 gave after the learned potential's quench.", "known_error": "It was 4% from the measured density (root mean square) in 45 oxide glasses and dense films.", "g_per_cm3": 5.34}, "thermal_conductivity": {"method": "Calculated by the harmonic theory of Allen and Feldman, in r²SCAN+rVV10 without spin, by our plane-wave PAW DFT code. That relaxed the cell's atoms again at its volume, to 0.003 eV/Å, and found its force constants by perturbation theory, at 500 eV and Γ. They were interpolated to 4×4×4 wavevectors, with the long-ranged forces of the Born charges. A mode's diffusivity sums its couplings to the others by the heat flux, and we gave that sum's delta function a Gaussian's standard deviation of 1.2 meV, which is four spacings of the lower half of the modes. The modes have Bose–Einstein statistics, and the structure is frozen at every temperature. Anharmonicity, the long free paths of sound waves, any electrons' heat and a film's interfaces are left out.", "known_error": "It usually reads low, and it failed its check on films. For about 55 bulk oxide glasses at room temperature, it gave a median 0.8 of the measured value, and 0.65 to 1.1 for eight in ten. About a quarter of those were measured as diffusivities, which we multiplied by our own heat capacities. For 19 oxide and nitride films the median was 0.8 too, but that range was 0.5 to 1.6, and it predicted the changes between one laboratory's films no better than assuming none. In–Zn and In–Ga–Zn oxides read 0.45 to 0.75, and no oxide of Hf or Zr could be checked. Other temperatures are nearly unchecked, and the cold values can be much lower still, as Si₃N₄'s was at 100 K.", "at_300_k_w_per_m_k": 1.01, "along_x_y_and_z_at_300_k_w_per_m_k": [1.01, 1.02, 0.992], "by_temperature_w_per_m_k": {"100 K": 0.477, "150 K": 0.68, "200 K": 0.827, "250 K": 0.931, "300 K": 1.01, "400 K": 1.1, "500 K": 1.15, "600 K": 1.18}}, "dielectric_response": {"method": "Perturbation theory in r²SCAN+rVV10 by our DFT code, on a shifted 2×2×2 mesh, with the ions' part from the harmonic modes at Γ. One soft mode can dominate that part in a cell.", "known_error": "These weren't themselves checked against measurements. In 356 oxide cells both constants were a median 2% above those of a method in VASP, whose static constant erred by about 25% against measured oxides. That one was 1.6 to 1.8 times too high for five of nine films with much La or Zr, and only 0.4 to 0.6 of the four highest measured constants, those of Nb₂O₅, SrTa₂O₆, LaLuO₃ and a bismuth borate.", "electronic_dielectric_constant": 4.34, "static_dielectric_constant": 21.3, "mean_born_charges_e": {"Al": 3.12, "O": -2.49, "Ta": 5.99, "Zr": 5.12}}, "run_times": ["r²SCAN+rVV10 relaxation, perturbation theory with a field and Allen–Feldman sums in our DFT code (98 atoms): 541 s on 16 vCPUs (AMD EPYC)."]}